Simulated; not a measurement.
{"material": "ZnTe/Al₀.₀₆₂₅Ga₀.₉₃₇₅Sb on InAs(110)", "family": "junctions between semiconductors of different families", "design": {"substrate": "InAs", "face": "110", "first": "ZnTe", "second": "Al0.0625Ga0.9375Sb"}, "junction": "ZnTe/Al₀.₀₆₂₅Ga₀.₉₃₇₅Sb on InAs(110)", "substrate": "InAs", "face": "110", "method": "VASP. Each layer is strained to the substrate's lattice and relaxed in r²SCAN+rVV10. Its band edges are HSE06's, plus the shift that spin–orbit coupling gives the valence edge in r²SCAN. A superlattice of the two, relaxed in r²SCAN, lines them up. An alloy's conduction edge is the centre of its lowest unfolded valley. Its valence edge comes from the centre of its cell's three top levels, split again by the standard three-band formula, with its parents' calculated splitting under this strain and the cell's own strength of spin–orbit coupling.", "check_against_measurements": {"summary": "Against 14 measured junctions between families, the barrier for holes missed by 0.38 eV on average and by up to 0.75. Ten have germanium or its tin alloy as one side, six of them from one laboratory, and all ten steps came out too large in size. Only two join a III–V to a II–VI, and both came out about 0.2 eV too small. The other two, with silicon and copper chloride, came out 0.6 eV too small, and silicon-rich layers were left out of these rules after that was seen. Ten were measured on (001), where the offset depends on the interface's make-up, and all were calculated on (110). Barriers for electrons missed by 0.34 on average, their changes were no better than predicting none, and the gaps weren't scored.", "properties": {"barrier for holes": {"bar": "missed, with values 0.38 eV off on average against a bar of 0.34, though its error in a change is 0.17 where predicting no change has 0.49", "least_change_taken_as_resolved": "0.65 eV"}}, "failed": {"barrier for electrons": "an error in a change of 0.34 eV, against a bar of 0.17 and 0.33 for predicting no change"}}, "limits": "The atoms are at rest and the interfaces abrupt. Each layer is taken as coherent and uniform, whether or not it could be grown so. This method's gaps are mostly too small, by up to about 0.3 eV in cubic III–V compounds, 0.5 in cubic II–VI ones and 0.9 in ZnO, so it can close a narrow gap that is really open. Real interfaces between families mix and dope each other, which is left out. Against the centre of the top levels in cells of 256 atoms, in r²SCAN without spin–orbit coupling, an alloy's valence edge was mostly within 0.04 eV, but up to 0.12 too low in alloys of very unlike anions, whose highest, partly localised level lay up to 0.18 above it. The small cell also mixes the valleys, so the conduction edge can lie 0.3 eV above the cell's lowest level, and is then uncertain by about 0.1.", "definition": "A barrier is the step in energy that a carrier meets in passing from the first layer into the second, as the mean of the superlattice's two interfaces. For electrons it is the second layer's conduction edge less the first's, and for holes the first layer's valence edge less the second's.", "barriers_eV": {"HSE06": {"electrons": -0.53, "holes": -0.857}, "HSE06 with spin–orbit coupling": {"electrons": -0.53, "holes": -0.795}}, "alignment_as_calculated": "of type I, with both carriers in the second layer, though its smaller barrier is near enough to zero for the method's error to change the type", "first_layer": {"material": "ZnTe", "cell": "four atoms", "unstrained_a_by_Vegards_law_A": 6.087, "mean_strain_in_plane_percent": -0.02, "strain_along_growth_axis_percent": 0.01, "mean_tensile_stress_in_plane_GPa": 0.0, "mean_bond_lengths_A": {"Zn–Te": 2.636}, "band_gap_eV": {"HSE06": 2.266, "HSE06 with spin–orbit coupling": 1.99}, "HSE06_valleys_above_conduction_edge_eV": {"Γ": [-0.0], "L": [0.41, 0.41, 0.41, 0.41], "Δ": [0.7, 0.7, 0.7], "X": [0.78, 0.78, 0.78]}, "r2SCAN_splitting_of_top_two_valence_bands_eV": 0.001, "structure_before_relaxing": {"cell_A": [[4.303, 0.0, 0.0], [0.0, 6.086, 0.0], [0.0, 0.0, 4.305]], "symbols": ["Zn", "Te", "Zn", "Te"], "positions_A": [[0.0, 0.0, 1.076], [0.0, 1.522, 3.228], [2.152, 3.043, 3.228], [2.152, 4.564, 1.076]]}, "structure_after_relaxing": {"cell_A": [[4.303, 0.0, 0.0], [0.0, 6.086, 0.0], [0.0, 0.0, 4.305]], "symbols": ["Zn", "Te", "Zn", "Te"], "positions_A": [[0.0, 0.0, 1.076], [0.0, 1.522, 3.228], [2.152, 3.043, 3.228], [2.152, 4.564, 1.076]]}}, "second_layer": {"material": "Al0.0625Ga0.9375Sb", "cell": "one special quasirandom structure of 32 atoms", "unstrained_a_by_Vegards_law_A": 6.113, "mean_strain_in_plane_percent": -0.44, "strain_along_growth_axis_percent": 0.27, "mean_tensile_stress_in_plane_GPa": -0.5, "mean_bond_lengths_A": {"Al–Sb": 2.656, "Ga–Sb": 2.641}, "band_gap_eV": {"HSE06": 0.879, "HSE06 with spin–orbit coupling": 0.665}, "HSE06_valleys_above_conduction_edge_eV": {"Γ": [0.0], "L": [0.18, 0.18, 0.11, 0.11], "Δ": [0.48, 0.48, 0.44], "X": [0.53, 0.53, 0.49]}, "splitting_of_top_two_valence_bands_from_its_parents_under_this_strain_eV": 0.037, "small_cells_own_highest_level_above_the_valence_edge_eV": -0.001, "structure_before_relaxing": {"cell_A": [[8.607, 0.0, 0.0], [0.0, 12.172, 0.0], [0.0, 0.0, 8.668]], "symbols": ["Al", "Sb", "Ga", "Sb", "Ga", "Sb", "Ga", "Sb", "Ga", "Sb", "Ga", "Sb", "Ga", "Sb", "Ga", "Sb", "Ga", "Sb", "Ga", "Sb", "Ga", "Sb", "Ga", "Sb", "Ga", "Sb", "Ga", "Sb", "Ga", "Sb", "Ga", "Sb"], "positions_A": [[0.0, 0.0, 1.084], [0.0, 1.522, 3.251], [2.152, 3.043, 3.251], [2.152, 4.564, 1.084], [0.0, 0.0, 5.418], [0.0, 1.522, 7.585], [2.152, 3.043, 7.585], [2.152, 4.564, 5.418], [0.0, 6.086, 1.084], [0.0, 7.608, 3.251], [2.152, 9.129, 3.251], [2.152, 10.65, 1.084], [0.0, 6.086, 5.418], [0.0, 7.608, 7.585], [2.152, 9.129, 7.585], [2.152, 10.65, 5.418], [4.303, 0.0, 1.084], [4.303, 1.522, 3.251], [6.455, 3.043, 3.251], [6.455, 4.564, 1.084], [4.303, 0.0, 5.418], [4.303, 1.522, 7.585], [6.455, 3.043, 7.585], [6.455, 4.564, 5.418], [4.303, 6.086, 1.084], [4.303, 7.608, 3.251], [6.455, 9.129, 3.251], [6.455, 10.65, 1.084], [4.303, 6.086, 5.418], [4.303, 7.608, 7.585], [6.455, 9.129, 7.585], [6.455, 10.65, 5.418]]}, "structure_after_relaxing": {"cell_A": [[8.607, 0.0, 0.0], [0.0, 12.172, 0.0], [0.0, 0.0, 8.668]], "symbols": ["Al", "Sb", "Ga", "Sb", "Ga", "Sb", "Ga", "Sb", "Ga", "Sb", "Ga", "Sb", "Ga", "Sb", "Ga", "Sb", "Ga", "Sb", "Ga", "Sb", "Ga", "Sb", "Ga", "Sb", "Ga", "Sb", "Ga", "Sb", "Ga", "Sb", "Ga", "Sb"], "positions_A": [[-0.0, 0.005, 1.082], [-0.0, 1.528, 3.261], [2.155, 3.051, 3.252], [2.152, 4.561, 1.082], [0.0, 0.004, 5.419], [0.0, 1.53, 7.573], [2.155, 3.052, 7.579], [2.154, 4.566, 5.416], [-0.0, 6.089, 1.086], [0.0, 7.604, 3.253], [2.155, 9.128, 3.252], [2.161, 10.637, 1.082], [-0.0, 6.09, 5.42], [-0.0, 7.604, 7.587], [2.156, 9.127, 7.58], [2.152, 10.647, 5.416], [4.303, 0.001, 1.086], [4.303, 1.518, 3.253], [6.452, 3.051, 3.252], [6.455, 4.561, 1.082], [4.303, 0.003, 5.42], [4.303, 1.518, 7.586], [6.452, 3.052, 7.579], [6.452, 4.566, 5.416], [4.303, 6.088, 1.086], [4.303, 7.6, 3.255], [6.452, 9.128, 3.252], [6.446, 10.637, 1.082], [4.303, 6.089, 5.42], [4.303, 7.599, 7.584], [6.451, 9.127, 7.58], [6.455, 10.647, 5.416]]}}, "superlattice_before_relaxing": {"cell_A": [[8.607, 0.0, 0.0], [0.0, 12.172, 0.0], [0.0, 0.0, 34.555]], "symbols": ["Zn", "Te", "Zn", "Te", "Zn", "Te", "Zn", "Te", "Zn", "Te", "Zn", "Te", "Zn", "Te", "Zn", "Te", "Zn", "Te", "Zn", "Te", "Zn", "Te", "Zn", "Te", "Zn", "Te", "Zn", "Te", "Zn", "Te", "Zn", "Te", "Zn", "Te", "Zn", "Te", "Zn", "Te", "Zn", "Te", "Zn", "Te", "Zn", "Te", "Zn", "Te", "Zn", "Te", "Zn", "Te", "Zn", "Te", "Zn", "Te", "Zn", "Te", "Zn", "Te", "Zn", "Te", "Zn", "Te", "Zn", "Te", "Al", "Sb", "Ga", "Sb", "Ga", "Sb", "Ga", "Sb", "Ga", "Sb", "Ga", "Sb", "Ga", "Sb", "Ga", "Sb", "Ga", "Sb", "Ga", "Sb", "Ga", "Sb", "Ga", "Sb", "Ga", "Sb", "Ga", "Sb", "Ga", "Sb", "Ga", "Sb", "Al", "Sb", "Ga", "Sb", "Ga", "Sb", "Ga", "Sb", "Ga", "Sb", "Ga", "Sb", "Ga", "Sb", "Ga", "Sb", "Ga", "Sb", "Ga", "Sb", "Ga", "Sb", "Ga", "Sb", "Ga", "Sb", "Ga", "Sb", "Ga", "Sb", "Ga", "Sb"], "positions_A": [[8.607, 0.0, 1.076], [8.607, 1.522, 3.228], [2.152, 3.043, 3.228], [2.152, 4.564, 1.076], [8.607, 0.0, 5.381], [8.607, 1.522, 7.533], [2.152, 3.043, 7.533], [2.152, 4.564, 5.381], [8.607, 0.0, 9.685], [8.607, 1.522, 11.838], [2.152, 3.043, 11.838], [2.152, 4.564, 9.685], [8.607, 0.0, 13.99], [8.607, 1.522, 16.142], [2.152, 3.043, 16.142], [2.152, 4.564, 13.99], [8.607, 6.086, 1.076], [8.607, 7.608, 3.228], [2.152, 9.129, 3.228], [2.152, 10.65, 1.076], [8.607, 6.086, 5.381], [8.607, 7.608, 7.533], [2.152, 9.129, 7.533], [2.152, 10.65, 5.381], [8.607, 6.086, 9.685], [8.607, 7.608, 11.838], [2.152, 9.129, 11.838], [2.152, 10.65, 9.685], [8.607, 6.086, 13.99], [8.607, 7.608, 16.142], [2.152, 9.129, 16.142], [2.152, 10.65, 13.99], [4.303, 0.0, 1.076], [4.303, 1.522, 3.228], [6.455, 3.043, 3.228], [6.455, 4.564, 1.076], [4.303, 0.0, 5.381], [4.303, 1.522, 7.533], [6.455, 3.043, 7.533], [6.455, 4.564, 5.381], [4.303, 0.0, 9.685], [4.303, 1.522, 11.838], [6.455, 3.043, 11.838], [6.455, 4.564, 9.685], [4.303, 0.0, 13.99], [4.303, 1.522, 16.142], [6.455, 3.043, 16.142], [6.455, 4.564, 13.99], [4.303, 6.086, 1.076], [4.303, 7.608, 3.228], [6.455, 9.129, 3.228], [6.455, 10.65, 1.076], [4.303, 6.086, 5.381], [4.303, 7.608, 7.533], [6.455, 9.129, 7.533], [6.455, 10.65, 5.381], [4.303, 6.086, 9.685], [4.303, 7.608, 11.838], [6.455, 9.129, 11.838], [6.455, 10.65, 9.685], [4.303, 6.086, 13.99], [4.303, 7.608, 16.142], [6.455, 9.129, 16.142], [6.455, 10.65, 13.99], [8.607, 0.005, 18.3], [8.607, 1.528, 20.479], [2.155, 3.051, 20.471], [2.152, 4.561, 18.301], [8.607, 0.004, 22.637], [8.607, 1.53, 24.791], [2.155, 3.052, 24.797], [2.154, 4.566, 22.634], [8.607, 6.089, 18.305], [0.0, 7.604, 20.471], [2.155, 9.128, 20.47], [2.161, 10.637, 18.3], [8.607, 6.09, 22.639], [8.607, 7.604, 24.805], [2.156, 9.127, 24.799], [2.152, 10.647, 22.635], [4.303, 0.001, 18.305], [4.303, 1.518, 20.471], [6.452, 3.051, 20.471], [6.455, 4.561, 18.301], [4.303, 0.003, 22.639], [4.303, 1.518, 24.805], [6.452, 3.052, 24.797], [6.452, 4.566, 22.634], [4.303, 6.088, 18.305], [4.303, 7.6, 20.473], [6.452, 9.128, 20.47], [6.446, 10.637, 18.3], [4.303, 6.089, 22.638], [4.303, 7.599, 24.802], [6.451, 9.127, 24.799], [6.455, 10.647, 22.635], [8.607, 0.005, 26.969], [8.607, 1.528, 29.147], [2.155, 3.051, 29.139], [2.152, 4.561, 26.969], [8.607, 0.004, 31.305], [8.607, 1.53, 33.46], [2.155, 3.052, 33.465], [2.154, 4.566, 31.302], [8.607, 6.089, 26.973], [0.0, 7.604, 29.139], [2.155, 9.128, 29.138], [2.161, 10.637, 26.968], [8.607, 6.09, 31.307], [8.607, 7.604, 33.473], [2.156, 9.127, 33.467], [2.152, 10.647, 31.303], [4.303, 0.001, 26.973], [4.303, 1.518, 29.139], [6.452, 3.051, 29.139], [6.455, 4.561, 26.969], [4.303, 0.003, 31.307], [4.303, 1.518, 33.473], [6.452, 3.052, 33.465], [6.452, 4.566, 31.302], [4.303, 6.088, 26.973], [4.303, 7.6, 29.141], [6.452, 9.128, 29.138], [6.446, 10.637, 26.968], [4.303, 6.089, 31.306], [4.303, 7.599, 33.47], [6.451, 9.127, 33.467], [6.455, 10.647, 31.303]]}, "superlattice_after_relaxing": {"cell_A": [[8.607, 0.0, 0.0], [0.0, 12.172, 0.0], [0.0, 0.0, 34.555]], "symbols": ["Zn", "Te", "Zn", "Te", "Zn", "Te", "Zn", "Te", "Zn", "Te", "Zn", "Te", "Zn", "Te", "Zn", "Te", "Zn", "Te", "Zn", "Te", "Zn", "Te", "Zn", "Te", "Zn", "Te", "Zn", "Te", "Zn", "Te", "Zn", "Te", "Zn", "Te", "Zn", "Te", "Zn", "Te", "Zn", "Te", "Zn", "Te", "Zn", "Te", "Zn", "Te", "Zn", "Te", "Zn", "Te", "Zn", "Te", "Zn", "Te", "Zn", "Te", "Zn", "Te", "Zn", "Te", "Zn", "Te", "Zn", "Te", "Al", "Sb", "Ga", "Sb", "Ga", "Sb", "Ga", "Sb", "Ga", "Sb", "Ga", "Sb", "Ga", "Sb", "Ga", "Sb", "Ga", "Sb", "Ga", "Sb", "Ga", "Sb", "Ga", "Sb", "Ga", "Sb", "Ga", "Sb", "Ga", "Sb", "Ga", "Sb", "Al", "Sb", "Ga", "Sb", "Ga", "Sb", "Ga", "Sb", "Ga", "Sb", "Ga", "Sb", "Ga", "Sb", "Ga", "Sb", "Ga", "Sb", "Ga", "Sb", "Ga", "Sb", "Ga", "Sb", "Ga", "Sb", "Ga", "Sb", "Ga", "Sb", "Ga", "Sb"], "positions_A": [[8.607, -0.017, 1.036], [8.607, 1.442, 3.241], [2.152, 2.958, 3.231], [2.152, 4.515, 1.088], [8.607, -0.07, 5.391], [8.607, 1.456, 7.539], [2.152, 2.978, 7.524], [2.152, 4.496, 5.373], [8.607, -0.065, 9.691], [8.607, 1.458, 11.84], [2.152, 2.98, 11.83], [2.151, 4.5, 9.678], [8.607, -0.084, 13.974], [8.607, 1.495, 16.109], [2.16, 3.05, 16.186], [2.152, 4.497, 13.977], [8.607, 6.07, 1.031], [8.607, 7.527, 3.238], [2.152, 9.043, 3.23], [2.152, 10.6, 1.088], [8.607, 6.017, 5.391], [8.607, 7.542, 7.54], [2.152, 9.064, 7.523], [2.152, 10.582, 5.372], [8.607, 6.023, 9.694], [8.607, 7.546, 11.845], [2.152, 9.066, 11.83], [2.152, 10.586, 9.678], [8.607, 6.016, 13.992], [8.607, 7.573, 16.133], [2.156, 9.127, 16.191], [2.154, 10.579, 13.981], [4.303, -0.017, 1.031], [4.303, 1.441, 3.238], [6.455, 2.958, 3.231], [6.455, 4.515, 1.088], [4.303, -0.069, 5.39], [4.303, 1.456, 7.539], [6.455, 2.978, 7.524], [6.455, 4.496, 5.373], [4.303, -0.063, 9.693], [4.303, 1.459, 11.844], [6.455, 2.98, 11.83], [6.455, 4.5, 9.678], [4.303, -0.072, 13.988], [4.303, 1.484, 16.131], [6.447, 3.05, 16.186], [6.455, 4.497, 13.977], [4.303, 6.07, 1.033], [4.303, 7.527, 3.239], [6.455, 9.043, 3.23], [6.455, 10.6, 1.088], [4.303, 6.017, 5.391], [4.303, 7.541, 7.539], [6.455, 9.064, 7.523], [6.455, 10.582, 5.372], [4.303, 6.022, 9.693], [4.303, 7.546, 11.843], [6.455, 9.066, 11.83], [6.455, 10.586, 9.678], [4.303, 6.014, 13.988], [4.303, 7.567, 16.128], [6.451, 9.127, 16.191], [6.453, 10.579, 13.981], [8.607, 0.032, 18.337], [8.607, 1.608, 20.471], [2.152, 3.136, 20.48], [2.152, 4.585, 18.279], [8.607, 0.078, 22.629], [8.607, 1.598, 24.79], [2.154, 3.121, 24.807], [2.154, 4.639, 22.646], [8.607, 6.09, 18.377], [0.0, 7.691, 20.473], [2.153, 9.221, 20.473], [2.15, 10.672, 18.276], [8.607, 6.161, 22.633], [8.607, 7.678, 24.798], [2.155, 9.201, 24.807], [2.151, 10.721, 22.645], [4.303, -0.002, 18.377], [4.303, 1.604, 20.472], [6.455, 3.136, 20.48], [6.455, 4.585, 18.279], [4.303, 0.074, 22.632], [4.303, 1.59, 24.798], [6.453, 3.121, 24.807], [6.453, 4.639, 22.646], [4.303, 6.09, 18.376], [4.303, 7.691, 20.473], [6.454, 9.221, 20.473], [6.457, 10.672, 18.276], [4.303, 6.162, 22.631], [4.303, 7.674, 24.796], [6.452, 9.201, 24.807], [6.456, 10.721, 22.645], [8.607, 0.076, 26.966], [8.607, 1.596, 29.143], [2.155, 3.118, 29.144], [2.152, 4.632, 26.975], [8.607, 0.084, 31.308], [8.607, 1.529, 33.506], [2.152, 3.032, 33.398], [2.153, 4.64, 31.306], [8.607, 6.158, 26.961], [0.0, 7.672, 29.128], [2.156, 9.195, 29.142], [2.159, 10.711, 26.976], [8.607, 6.169, 31.299], [8.607, 7.616, 33.498], [2.151, 9.12, 33.397], [2.152, 10.725, 31.302], [4.303, 0.069, 26.961], [4.303, 1.586, 29.128], [6.452, 3.118, 29.144], [6.455, 4.632, 26.975], [4.303, 0.082, 31.299], [4.303, 1.529, 33.499], [6.455, 3.032, 33.398], [6.454, 4.64, 31.306], [4.303, 6.157, 26.962], [4.303, 7.666, 29.133], [6.451, 9.195, 29.142], [6.448, 10.711, 26.976], [4.303, 6.168, 31.306], [4.303, 7.617, 33.502], [6.455, 9.12, 33.397], [6.455, 10.725, 31.302]]}, "run_times": ["r²SCAN+rVV10 relaxation of a strained layer in VASP, 2 runs (4 to 32 atoms): 70 to 1,711 s each on 16 vCPUs (AMD EPYC).", "r²SCAN and HSE06 levels of a strained layer in VASP, 2 runs (4 to 32 atoms): 178 to 2,865 s each on 16 vCPUs (AMD EPYC).", "r²SCAN levels of a strained layer, without and with spin–orbit coupling, in VASP, 2 runs (4 to 32 atoms): 76 to 1,121 s each on 16 vCPUs (AMD EPYC, Intel Xeon).", "r²SCAN relaxation of the superlattice in VASP (128 atoms): 2,820 s on 60 vCPUs (Intel Xeon)."]}